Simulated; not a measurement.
{"material": "amorphous SiO₂/largely crystalline HfO₂ with an oxide layer of 50% B and 50% Mo", "family": "dipole layers between amorphous silica and largely crystalline hafnia", "design": {"dopant": "Mo", "codopant": "B", "share": 50}, "added_cations_1e14_per_cm2": {"B": 3.63, "Mo": 3.63}, "method": "Learned potentials made this structure. NEP89 quenched the two films, and PET-MAD relaxed them, and then, with every mass set to 25 u, melted the middle of the stack at 5000 K, held it at 3200 K for 4.5 ps, cooled it to 1400 K in 9 ps and then to 100 K, and relaxed it. r²SCAN at 500 eV (PAW, Γ point, dipole correction) then relaxed it for up to 12 steps, towards 0.12 eV/Å. Atoms tagged 0 stayed where the potentials put them, and those tagged 2 moved as one body. The undoped stacks' and crystalline oxides' values were calculated beforehand in the DFT code, with the same PAW files. A threshold shift is the vacuum step of a blank, which is the same stack with a layer of HfO₂, less this stack's.", "check_against_measurements": "This method missed its check: for six elements, differences between mean shifts were 0.32 V off, where 0.25 was allowed and predicting no change gives 0.44. That supports a large change's direction, and not its size. The other quantities are unchecked. No measured shift was compared for B. No measured shift was compared for Mo.", "limits": "There is no silicon channel, gate metal or fixed charge, and the layer was put at the interface by hand. The potentials have no explicit long-range electrostatics. PET-MAD's energies favour large dipoles more than r²SCAN's do, so it probably exaggerates differences between layers. The slab's free faces can set its gap. The melt's height is fixed by an assumed volume for each oxide, which the added thickness mostly repeats.", "note": "This is one small glass. Its step scatters from glass to glass by 0.6 to 1.2 V, depending on the layer, so only the mean of many is a prediction. A state's shares are as the DFT code divides it among the atoms, and another division would give other shares.", "zero_of_the_shifts": "The blank only adds HfO₂ to HfO₂, which should shift nothing, yet its vacuum step lies 0.26 ± 0.05 V from that of the stack with no layer, for an unknown cause. So the zero of these shifts is unsure by about that much, and those from the blank were mostly more negative than the measured ones. This layer's mean shift is negative from the blank and positive from the stack with no layer, so the calculation doesn't show which way it moves a threshold.", "threshold_shift_of_all_cells_V": {"mean": -0.224, "standard_error": 0.072, "cells": 122, "mean_from_the_stack_with_no_layer": 0.048}, "r2SCAN": {"vacuum_step_hafnia_less_silica_eV": -0.329, "slab_gap_eV": 2.114, "highest_filled_state_shares": {"O": 0.96, "Si": 0.0, "Hf": 0.04, "B": 0.0, "Mo": 0.0}, "lowest_empty_state_shares": {"O": 0.4, "Si": 0.01, "Hf": 0.02, "B": 0.0, "Mo": 0.57}, "threshold_shift_V": -1.036, "largest_force_left_eV_per_angstrom": 0.08, "dopants": {"B": {"effective_coordination_number": 3.09, "oxygen_bond_angstrom": 1.389, "share_of_its_oxygens_on_Si": 0.15, "share_of_its_oxygens_on_Hf": 0.77}, "Mo": {"effective_coordination_number": 3.93, "oxygen_bond_angstrom": 1.781, "share_of_its_oxygens_on_Si": 0.12, "share_of_its_oxygens_on_Hf": 0.53}}, "Si_O_Si_bridges": 44, "oxygens_on_one_Si": 8, "O_O_bonds": 0}, "structure_from_the_learned_potentials": {"cell_angstrom": [10.5, 10.5, 30.0], "elements": "O O O O O Si Si O Si Si Si Si O O O O O O Si O O O Si O Si Si O Si Si O O O O O O Si O O O O Si O O O O Si Si Si O O O Si Si Si O O O O O O O Si O O O Si O O Si Si O O Hf O O O Hf Hf O O O O Hf O O Hf O O Hf O Hf O O O Hf O O O O O Hf Hf O O O O O O O Hf O O O O O O O Hf Hf Hf Hf O O O O O Hf O O Hf Hf O O Hf Hf O O Hf Hf O Hf Hf O O O O B B O B O O O B O Mo O O O O O O O Mo O O Mo O Mo O", "tags": "00011101110100101100001110110011101000110001010010101100001001111000111112211211212111211122221112222112222221121112112221112222221211211211122111111111111111111111111111", "positions_angstrom": [[0.65, 7.372, 8.747], [7.923, 1.244, 8.976], [8.606, 9.774, 5.963], [3.352, 4.538, 13.271], [2.884, 0.451, 10.986], [7.538, 7.199, 10.109], [7.054, 9.508, 6.406], [6.509, 8.32, 10.772], [8.257, 2.82, 9.306], [6.432, 4.559, 11.054], [3.577, 5.791, 7.338], [5.306, 1.015, 13.215], [9.646, 9.429, 8.271], [1.666, 3.479, 5.411], [9.013, 7.82, 10.265], [0.365, 2.667, 7.509], [0.881, 3.447, 12.309], [5.072, 7.212, 12.661], [6.63, 6.561, 7.141], [2.725, 1.775, 7.032], [2.504, 6.864, 6.739], [7.392, 6.573, 8.586], [4.354, 2.744, 15.581], [0.3, 1.162, 11.291], [7.582, 2.914, 13.329], [6.426, 0.661, 8.713], [5.322, 0.722, 9.919], [10.217, 2.634, 11.54], [10.016, 9.482, 6.702], [9.395, 3.806, 5.638], [9.653, 3.119, 10.076], [7.382, 5.863, 11.027], [4.635, 1.948, 12.078], [0.58, 0.2, 6.52], [6.848, 1.48, 13.365], [1.262, 1.297, 7.522], [8.175, 3.65, 7.951], [7.003, 2.709, 5.712], [6.99, 3.329, 10.202], [4.922, 4.966, 10.616], [0.353, 3.848, 6.362], [1.536, 0.612, 8.951], [5.041, 6.431, 7.43], [3.48, 2.927, 9.952], [3.737, 4.37, 6.592], [5.944, 8.517, 12.31], [5.783, 1.675, 6.021], [3.136, 2.977, 6.027], [8.886, 2.701, 12.433], [4.432, 2.27, 5.294], [4.581, 1.443, 14.614], [7.929, 3.869, 6.365], [3.399, 4.586, 10.083], [1.352, 0.238, 10.504], [6.676, 9.743, 7.978], [6.801, 7.912, 6.236], [5.627, 1.62, 7.656], [6.175, 0.134, 5.579], [4.234, 6.643, 15.25], [0.434, 5.36, 6.979], [0.163, 8.031, 6.286], [10.25, 8.489, 9.471], [0.706, 9.255, 10.532], [6.49, 4.069, 12.644], [5.265, 9.949, 12.721], [0.928, 6.899, 7.192], [2.892, 5.455, 8.769], [7.207, 5.324, 6.254], [4.065, 1.52, 10.628], [1.884, 4.69, 12.603], [2.278, 5.152, 11.099], [1.029, 5.73, 13.544], [8.353, 0.059, 17.132], [1.506, 0.067, 22.693], [10.25, 8.172, 24.703], [7.486, 3.756, 20.01], [7.054, 7.712, 19.276], [3.254, 1.483, 23.177], [1.176, 0.076, 13.833], [0.889, 4.518, 16.032], [6.755, 0.114, 24.648], [1.723, 3.217, 20.149], [10.252, 6.732, 23.18], [3.647, 1.444, 20.965], [3.412, 5.584, 17.613], [8.693, 5.278, 20.52], [5.002, 7.846, 22.89], [1.897, 0.781, 19.08], [0.211, 1.897, 19.138], [6.267, 6.236, 16.989], [5.003, 9.32, 24.278], [8.514, 5.318, 22.694], [3.253, 0.114, 24.649], [8.5, 7.844, 22.892], [4.948, 5.565, 13.788], [10.008, 1.102, 20.848], [0.768, 2.223, 15.535], [6.749, 8.172, 24.706], [5.002, 2.598, 22.886], [6.754, 5.363, 24.649], [5.003, 4.069, 24.277], [1.493, 7.19, 20.446], [3.927, 8.457, 17.341], [10.256, 5.363, 24.653], [3.253, 5.365, 24.651], [3.254, 8.174, 24.704], [8.514, 0.066, 22.694], [1.505, 5.317, 22.694], [10.255, 0.112, 24.651], [7.333, 4.68, 16.144], [10.182, 6.686, 21.107], [8.503, 2.595, 22.891], [6.843, 6.394, 20.99], [1.04, 8.354, 18.963], [3.403, 9.101, 20.128], [1.502, 7.845, 22.893], [4.78, 0.608, 18.711], [2.444, 9.515, 18.375], [3.251, 6.734, 23.178], [6.75, 6.734, 23.18], [1.503, 9.319, 24.279], [10.138, 3.988, 19.678], [8.218, 1.681, 18.973], [1.718, 2.896, 17.686], [5.008, 0.071, 22.693], [10.255, 2.922, 24.701], [8.503, 9.318, 24.279], [6.751, 2.924, 24.702], [1.506, 2.595, 22.889], [1.505, 4.068, 24.278], [8.17, 0.203, 20.543], [3.255, 2.923, 24.703], [7.738, 8.559, 16.185], [4.93, 5.556, 20.543], [6.752, 1.485, 23.178], [8.232, 9.442, 18.777], [1.816, 10.09, 16.447], [8.506, 4.069, 24.278], [4.855, 10.334, 20.678], [6.627, 9.157, 20.637], [3.332, 2.398, 19.189], [10.254, 1.482, 23.177], [5.004, 5.319, 22.692], [3.322, 6.557, 21.103], [4.587, 2.2, 17.135], [10.12, 0.844, 17.563], [5.363, 1.108, 17.563], [1.647, 3.132, 16.31], [5.208, 6.958, 19.085], [1.003, 4.319, 19.776], [6.612, 1.207, 21.076], [7.268, 8.52, 13.34], [1.474, 5.521, 19.455], [7.688, 2.982, 18.916], [9.685, 7.551, 14.188], [0.319, 5.986, 15.28], [9.371, 10.371, 15.347], [4.507, 3.913, 19.653], [6.462, 0.695, 16.943], [8.47, 6.431, 18.969], [5.401, 3.992, 15.29], [8.025, 3.448, 14.753], [6.953, 6.141, 14.453], [0.632, 0.425, 15.393], [1.157, 7.192, 16.076], [9.009, 5.928, 15.923], [8.031, 7.616, 14.723], [2.868, 3.279, 15.598], [4.479, 6.766, 17.073], [7.494, 3.484, 17.66]]}, "structure_after_r2SCAN": {"cell_angstrom": [10.5, 10.5, 30.0], "elements": "O O O O O Si Si O Si Si Si Si O O O O O O Si O O O Si O Si Si O Si Si O O O O O O Si O O O O Si O O O O Si Si Si O O O Si Si Si O O O O O O O Si O O O Si O O Si Si O O Hf O O O Hf Hf O O O O Hf O O Hf O O Hf O Hf O O O Hf O O O O O Hf Hf O O O O O O O Hf O O O O O O O Hf Hf Hf Hf O O O O O Hf O O Hf Hf O O Hf Hf O O Hf Hf O Hf Hf O O O O B B O B O O O B O Mo O O O O O O O Mo O O Mo O Mo O", "tags": "00011101110100101100001110110011101000110001010010101100001001111000111112211211212111211122221112222112222221121112112221112222221211211211122111111111111111111111111111", "positions_angstrom": [[0.65, 7.372, 8.747], [7.923, 1.244, 8.976], [8.606, 9.774, 5.963], [3.414, 4.33, 13.273], [2.855, 0.454, 10.998], [7.555, 7.131, 10.123], [7.054, 9.508, 6.406], [6.487, 8.181, 10.803], [8.26, 2.811, 9.303], [6.454, 4.512, 11.065], [3.577, 5.791, 7.338], [5.408, 0.861, 13.191], [9.646, 9.429, 8.271], [1.666, 3.479, 5.411], [9.011, 7.802, 10.262], [0.365, 2.667, 7.509], [1.014, 3.296, 12.178], [5.137, 7.016, 12.756], [6.63, 6.561, 7.141], [2.725, 1.775, 7.032], [2.504, 6.864, 6.739], [7.392, 6.573, 8.586], [4.394, 2.437, 15.653], [0.214, 1.07, 11.273], [7.616, 2.839, 13.334], [6.426, 0.661, 8.713], [5.308, 0.7, 9.905], [10.236, 2.582, 11.519], [10.016, 9.482, 6.702], [9.395, 3.806, 5.638], [9.657, 3.085, 10.068], [7.461, 5.772, 11.019], [4.668, 1.818, 12.114], [0.58, 0.2, 6.52], [6.946, 1.375, 13.224], [1.262, 1.297, 7.522], [8.175, 3.65, 7.951], [7.003, 2.709, 5.712], [6.992, 3.278, 10.208], [4.966, 4.956, 10.589], [0.353, 3.848, 6.362], [1.536, 0.612, 8.951], [5.041, 6.431, 7.43], [3.505, 2.923, 10.001], [3.737, 4.37, 6.592], [5.99, 8.325, 12.37], [5.783, 1.675, 6.021], [3.136, 2.977, 6.027], [8.97, 2.78, 12.483], [4.432, 2.27, 5.294], [4.746, 1.216, 14.624], [7.929, 3.869, 6.365], [3.421, 4.591, 10.101], [1.335, 0.212, 10.5], [6.676, 9.743, 7.978], [6.801, 7.912, 6.236], [5.627, 1.62, 7.656], [6.175, 0.134, 5.579], [4.268, 6.347, 15.341], [0.434, 5.36, 6.979], [0.163, 8.031, 6.286], [10.243, 8.48, 9.471], [0.73, 9.218, 10.515], [6.508, 3.986, 12.649], [5.361, 9.786, 12.739], [0.928, 6.899, 7.192], [2.892, 5.455, 8.769], [7.207, 5.324, 6.254], [4.067, 1.494, 10.656], [1.952, 4.542, 12.622], [2.345, 5.162, 11.162], [1.049, 5.414, 13.663], [8.183, -0.443, 17.196], [1.22, -0.654, 22.7], [9.964, 7.451, 24.71], [7.261, 3.063, 20.012], [6.865, 7.031, 19.132], [2.967, 0.762, 23.183], [0.977, -0.394, 13.837], [0.879, 4.065, 16.085], [6.469, -0.608, 24.654], [1.526, 2.648, 20.139], [9.965, 6.011, 23.186], [3.399, 0.799, 20.966], [3.223, 5.097, 17.53], [8.42, 4.599, 20.546], [4.716, 7.125, 22.896], [1.67, 0.211, 19.122], [0.017, 1.304, 19.252], [6.229, 6.0, 17.162], [4.717, 8.598, 24.285], [8.228, 4.597, 22.7], [2.966, -0.607, 24.656], [8.213, 7.123, 22.898], [4.996, 5.338, 13.863], [9.718, 0.444, 20.852], [0.763, 1.77, 15.527], [6.463, 7.451, 24.712], [4.716, 1.876, 22.893], [6.468, 4.641, 24.655], [4.717, 3.348, 24.283], [1.198, 6.575, 20.473], [3.658, 7.976, 17.43], [9.969, 4.642, 24.66], [2.967, 4.643, 24.658], [2.967, 7.453, 24.71], [8.228, -0.655, 22.7], [1.219, 4.595, 22.701], [9.969, -0.609, 24.658], [7.33, 4.402, 16.343], [9.902, 6.004, 21.112], [8.217, 1.874, 22.898], [6.605, 5.732, 20.954], [0.688, 7.773, 19.028], [3.115, 8.495, 20.096], [1.216, 7.124, 22.899], [4.559, 0.097, 18.697], [2.08, 8.93, 18.41], [2.965, 6.013, 23.185], [6.464, 6.012, 23.186], [1.217, 8.598, 24.285], [9.922, 3.366, 19.695], [7.883, 1.008, 18.932], [1.739, 2.347, 17.664], [4.721, -0.651, 22.7], [9.969, 2.201, 24.707], [8.217, 8.597, 24.285], [6.465, 2.202, 24.709], [1.22, 1.874, 22.896], [1.219, 3.347, 24.285], [7.882, -0.483, 20.541], [2.969, 2.202, 24.709], [7.72, 8.135, 16.214], [4.664, 4.967, 20.581], [6.466, 0.764, 23.184], [8.08, 8.803, 18.764], [1.544, 9.563, 16.465], [8.22, 3.347, 24.284], [4.594, 9.699, 20.653], [6.341, 8.502, 20.507], [3.161, 1.82, 19.18], [9.968, 0.76, 23.183], [4.718, 4.598, 22.699], [3.025, 5.915, 21.111], [4.576, 1.774, 17.167], [9.938, 0.412, 17.584], [5.201, 0.58, 17.571], [1.663, 2.646, 16.31], [4.92, 6.375, 19.129], [0.784, 3.735, 19.764], [6.345, 0.527, 21.085], [7.36, 8.263, 13.326], [1.209, 4.947, 19.413], [7.474, 2.349, 18.885], [9.761, 7.179, 14.292], [0.32, 5.574, 15.416], [9.174, 10.015, 15.344], [4.296, 3.354, 19.647], [6.254, 0.052, 16.954], [8.243, 5.691, 18.926], [5.378, 3.752, 15.433], [7.958, 3.293, 14.809], [6.983, 5.871, 14.552], [0.453, -0.008, 15.395], [1.186, 6.737, 16.256], [9.036, 5.57, 16.051], [8.079, 7.317, 14.712], [2.868, 2.858, 15.579], [4.296, 6.338, 17.181], [7.412, 2.958, 17.649]]}, "run_times": ["melt and quench of 2 cells with the learned potential PET-MAD, 64 runs (170 atoms): 2,168 to 5,358 s each on 4 vCPUs (AMD EPYC, Intel Xeon).", "r²SCAN relaxation, 128 runs (170 atoms): 112 to 1,341 s each on 16 vCPUs (AMD EPYC, Intel Xeon).", "HSE06 single point, 4 runs (170 atoms): 652 to 922 s each on 16 vCPUs (AMD EPYC, Intel Xeon)."]}